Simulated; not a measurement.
{"formula": "Co10SnB3", "space_group": "Fm-3m", "property": "Mössbauer parameters", "of": {"nucleus": "119Sn"}, "method": {"name": "r²SCAN", "program": "dft", "known_error": "In our tests its isomer shifts missed 27 measured ones by 0.12 mm/s on average, and its splittings were typically a quarter off, and too large for tin(II)."}, "notes": ["The parameters are for atoms at rest. Velocities are for the γ ray of 23.87 keV.", "The hyperfine field rests on the calculated magnetic order, leaves out its orbital and dipolar parts, and isn't given as a value. At Sb in Pd₂MnSb it was 15% too large (Phys. Rev. C 13, OSTI 7362589).", "The isomer shift is against CaSnO₃ or SnO₂, from the density at the nucleus by a straight line that is fitted to the measured shifts of 27 sites. How well it ranks similar crystals hasn't been tested.", "The values leave out spin–orbit coupling.", "The remaining notes are on the crystal's structure and ground state.", "r²SCAN puts the magnetic metals Cr, Fe and Co too low in energy beside many of their compounds, so one that has been made can seem unstable, most of all where that element is among its competing phases. r²SCAN puts grey tin, the reference for Sn, about 0.1 eV per atom too far below white tin, the metal (against the real difference in Mehl et al., arXiv:2010.07168). So a metal's formation energy can be about 0.1 eV too high for each Sn atom, as our fit to measured intermetallics also finds, with a wide scatter. That changes its energy above the hull only where elemental Sn is a competing phase.", "r²SCAN can give a metal moments that are too large, or that the real one lacks, and can choose the wrong order."], "structure": {"cell": {"a": 10.462}, "sites": [["Co", "32f", 0.3853, 0.3853, 0.3853], ["Co", "48h", 0, 0.1685, 0.1685], ["Sn", "8c", 0.25, 0.25, 0.25], ["B", "24e", 0.276, 0, 0]], "relaxed_in": "r²SCAN", "starting_structure": "a calculated one from the Alexandria database"}, "values": {"sites": {"Sn": {"isomer_shift_mm_per_s": 1.24, "quadrupole_splitting_mm_per_s": 0, "contact_hyperfine_field_T": null}}}, "ground_state": {"method": "r²SCAN", "program": "dft", "energy_above_hull_meV_per_atom": 81, "magnetic_order": "ferromagnetic"}, "notes_on_the_results": {"notes": ["At Sn the calculation gives a contact hyperfine field of +7.2 T, counted as positive along the crystal's net spin moment.", "By Löwdin's projections, Sn's valence shell holds 1.37 s and 3.13 p electrons. These counts move charge from anions to cations, so they compare only between sites with like neighbours, and to about 0.03 electron. In a few test crystals an s electron was worth about +3.6 mm/s of shift, and a p electron −0.4."]}, "run_times": {"this_property": ["r²SCAN single point with electric field gradients, 2 runs (28 atoms, spin-polarised): 20 s (6×6×6 k-mesh) and 26 s (7×7×7 k-mesh) on 16 vCPUs (AMD EPYC).", "r²SCAN single point (28 atoms, 7×7×7 k-mesh, spin-polarised): 94 s on 16 vCPUs (Intel Xeon).", "Together these used 37 vCPU-minutes."]}}